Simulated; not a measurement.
{"property": "hyperfine couplings of a paramagnetic defect, as ESR and ENDOR would see them", "host": "wurtzite GaN", "formula": "GaN", "defect": "Be on a site of Ga next to Cd on a site of Ga", "symbol": "Be_Ga–Cd_Ga", "charge": -1, "spin_S": "1/2", "method": "Every coupling is calculated by DFT, and not measured, in the plane-wave PAW program VASP 6.6.1 (a patched build), with the tensors as in Szász, Hornos, Marsman and Gali (Phys. Rev. B 88, 075202). Each is under its method's name: the screened hybrid HSE06; DD-PBE0, an unscreened hybrid with a share of 1/ε∞ = 0.184 of exact exchange (with ε∞ from r²SCAN in our DFT code); the meta-GGA r²SCAN; or the GGA PBEsol. With less exact exchange a trapped carrier tends to spread further. The cell has 156 sites, on r²SCAN's lattice from our DFT code, with the Γ point alone, a cutoff of 405 eV and the PAW files Be_sv, Cd_GW, Ga_d_GW and N. The starting structure and the spin came from an earlier search over sites, shapes and spins, in r²SCAN and HSE06 in our DFT code. HSE06 relaxed it at that spin, aiming at forces under 0.05 eV/Å. Each method was then made self-consistent at that one structure and spin, from HSE06's orbitals. To show the one k-point's error, which is probably smaller in the hybrids, PBEsol was also run on a 2×2×2 Monkhorst–Pack mesh. The contact term includes VASP's perturbative term for the core's polarisation at N, which VASP finds with a GGA's potential in every method. It leaves out the frozen core's polarisation at Cd and Ga. The calculation is scalar-relativistic, with no spin–orbit coupling, and so has no g shift and no orbital term. It has no vibrations either. Nuclear spins, moments and abundances are from EasySpin's table, after Stone (IAEA INDC(NDS)-0658 and 0650).", "lab_check": "For nuclei other than transition-metal guests' own, the method passed its check against 73 measured couplings of 45 centres: HSE06's median error in a coupling's size was 7%, with 65 within 30%. DD-PBE0's was 7%, r²SCAN's 10% and PBEsol's 19%. HSE06's median error in 16 measured quadrupole couplings' sizes was 8%, and 58 of 71 centres had the point group of their source's model. Signs weren't checked, and many of the measured values were read from abstracts or from others' tables. Another 8 measured centres have no finished calculation.", "known_error": "In tests in HSE06 on a few centres, the largest coupling of the atom with the most spin changed by up to 7% in a cell twice as large (5 centres, in SiC, AlN, Si₃N₄ and HfO₂), by up to 3% with a higher cutoff and finer grids (9 centres), and by under 1% when relaxed further (10). In the first two of those tests, weaker couplings changed by up to 11% and 6%. All of those were at the Γ point. For five more centres in smaller cells of InGaZnO₄, In₂O₃ and ZnO, three of them at a mean-value point, the higher cutoff and finer grids changed none by over 4%. In narrower gaps the spin reaches further, and the errors are larger: for Se⁺ in Si, in PBEsol, 512 sites on a mesh changed the nearest Si's coupling by about 20%, and a weaker one by over a factor of two. Each PAW file was tested on a few small radicals or free ions, against all-electron X2C in PySCF in the same functional, with the coupling's operator by our own code. Each isotope below has VASP's error in a for the worst test with s-like spin, and for the worst with pure p or d spin, whose a comes from polarisation alone, where there was such a test. Those errors are percentages of the all-electron HSE06 value, and a positive one lies on the side away from zero. With p or d spin, much of r²SCAN's and PBEsol's difference from HSE06 in a is this error in the core's treatment, so b and the atoms' spins compare the functionals more fairly. The field gradients weren't tested in that way. Quadrupole couplings of B, Zn, Ga, Ge and In may be somewhat off. Searching 61 defects again, with three times the random moves, found a lower state at 7 of their 183 stable charges (4%).", "definitions": "Couplings are for H = S·A·I, with the state's whole spin S, and include the sign of the isotope's magnetic moment. The isotropic part a is the contact term. The axial part b is half of the dipolar principal value of largest size, so an axial tensor has a + 2b along its axis and a − b across it. At g = 2, 28.0 MHz splits a line by 1 mT. Vzz is the electric field gradient's principal value of largest size, and η is |Vxx − Vyy|/|Vzz|. In the methods other than HSE06, b and Vzz are from the principal values whose axes lie nearest to HSE06's. An atom's spin is the net spin, in electrons, of all the space that is nearer to it than to any other atom, so a vacancy's is shared among its neighbours. The parts by angular momentum are those within its PAW sphere, which misses much of a diffuse orbital and can take in some of a neighbour's. Places are in Å from the defect's middle. They and the axes are in the Cartesian frame of the primitive cell below. A small v is a vacancy.", "notes": ["The quadrupole coupling of Be may be somewhat too large, through its PAW file.", "In r²SCAN the a of Be is a little rough. "], "structure_in_HSE06": {"in_words": "One Be lies on a 4-fold site of Ga, with 4 N at 1.79 to 1.82 Å. One Cd lies on a 4-fold site of Ga, with 4 N at 2.14 to 2.30 Å. Those two atoms are 3.24 Å apart.", "atoms_as_element_x_y_z_spin": ["Be -0.81 -1.41 0.01 -0.01", "Cd 0.81 1.41 -0.01 0.05", "N -1.03 0.22 -0.70 0.66", "N 0.69 -2.20 -0.62 0.00", "N -0.81 -1.34 1.82 0.00", "N -2.31 -2.21 -0.63 0.08", "N 2.54 0.39 -0.74 0.04", "N 0.77 1.41 2.14 0.04", "N 0.77 3.44 -0.74 0.03"]}, "spin_on_all_atoms_by_element": {"HSE06": {"Be": -0.01, "Cd": 0.05, "Ga": -0.01, "N": 0.97}, "DD-PBE0": {"Be": -0.01, "Cd": 0.05, "Ga": -0.01, "N": 0.96}, "r²SCAN": {"Be": -0.01, "Cd": 0.04, "Ga": -0.01, "N": 0.97}, "PBEsol": {"Be": 0.0, "Cd": 0.04, "Ga": 0.01, "N": 0.94}, "PBEsol on the mesh": {"Be": 0.0, "Cd": 0.05, "Ga": 0.02, "N": 0.94}}, "isotopes": {"¹¹¹Cd": {"I": "1/2", "γ/2π_MHz/T": -9.069, "natural_abundance_percent": 12.8, "tests_on_radicals": {"with s-like spin": {"all_electron_a_in_HSE06_MHz": -3658, "VASP's_error_percent": {"HSE06": -2, "r²SCAN": -4, "PBEsol": 2}}, "VASP's_error_in_b_in_HSE06_percent": 3}}, "⁹Be": {"I": "3/2", "γ/2π_MHz/T": -5.983, "Q_barn": 0.0529, "natural_abundance_percent": 100.0, "tests_on_radicals": {"with s-like spin": {"all_electron_a_in_HSE06_MHz": -180, "VASP's_error_percent": {"HSE06": 0, "r²SCAN": -8, "PBEsol": 1}}, "VASP's_error_in_b_in_HSE06_percent": -4}}, "⁶⁹Ga": {"I": "3/2", "γ/2π_MHz/T": 10.248, "Q_barn": 0.171, "natural_abundance_percent": 60.108, "tests_on_radicals": {"with s-like spin": {"all_electron_a_in_HSE06_MHz": 1783, "VASP's_error_percent": {"HSE06": -1, "r²SCAN": -3, "PBEsol": 0}}, "with pure p spin": {"all_electron_a_in_HSE06_MHz": -310, "VASP's_error_percent": {"HSE06": 22, "r²SCAN": 31, "PBEsol": 5}}, "VASP's_error_in_b_in_HSE06_percent": -2}}, "¹⁴N": {"I": "1", "γ/2π_MHz/T": 3.078, "Q_barn": 0.02044, "natural_abundance_percent": 99.632, "tests_on_radicals": {"with s-like spin": {"all_electron_a_in_HSE06_MHz": 127, "VASP's_error_percent": {"HSE06": 2, "r²SCAN": 13, "PBEsol": 5}}, "with pure p spin": {"all_electron_a_in_HSE06_MHz": 26.2, "VASP's_error_percent": {"HSE06": 6, "r²SCAN": 67, "PBEsol": 22}}, "VASP's_error_in_b_in_HSE06_percent": 3}}}, "about_the_shells": "No symmetry was imposed on the runs. The approximate point group has those of the crystal's operations that keep the nearby atoms within 0.07 Å (0.2 Å in a flexible network, if its bonds match), and the main spins and their couplings within 15%, in HSE06 or on a mesh if one was run. Spins and tensors are averaged over it, since the supercell and its k-point often have less symmetry than the defect. Where they split like nuclei by more than that, the group found is too low. A shell is the nuclei of one element that lie about as far from the defect's middle and whose principal values match within about 5% of the largest, by symmetry or by chance. Its values are their mean, and its place, neighbours and axis are those of one of them. Only the defect's own atoms, those with the most spin and the most strongly coupled are given, and none that lies nearly as close to the defect's image in the next cell. The values are for one frozen structure, whose spin can be gathered on fewer atoms than ESR finds. A real centre that hops or tunnels between like distortions shows their average, and one on another of the host's sites may differ.", "approximate_point_group": "C1", "shells": [{"nucleus": "¹¹¹Cd", "count": 1, "role": "the defect's own", "place_Å": "0.81 1.41 -0.01", "from_the_nearest_atom_with_the_most_spin_Å": 2.3, "neighbours": "4 N at 2.14 to 2.30 Å", "spin_on_each_atom": {"HSE06": 0.047, "DD-PBE0": 0.047, "r²SCAN": 0.044, "PBEsol": 0.045, "PBEsol on the mesh": 0.049}, "spin_in_its_sphere_in_HSE06": {"s": -0.012, "p": 0.031, "d": 0.033, "f": 0.003}, "isotropic_a_MHz": {"HSE06": 344, "DD-PBE0": 332, "r²SCAN": 327, "PBEsol": 171, "PBEsol on the mesh": 189}, "axial_b_MHz": {"HSE06": -50.5, "DD-PBE0": -49.4, "r²SCAN": -45.1, "PBEsol": -39.1, "PBEsol on the mesh": -42.8}, "principal_values_in_HSE06_MHz": [395, 393, 243], "axis_of_b_in_HSE06": "0.82 0.47 0.34"}, {"nucleus": "⁹Be", "count": 1, "role": "the defect's own", "place_Å": "-0.81 -1.41 0.01", "from_the_nearest_atom_with_the_most_spin_Å": 1.79, "neighbours": "4 N at 1.79 to 1.82 Å", "spin_on_each_atom": {"HSE06": -0.006, "DD-PBE0": -0.005, "r²SCAN": -0.006, "PBEsol": 0.0, "PBEsol on the mesh": -0.001}, "spin_in_its_sphere_in_HSE06": {"s": -0.003, "p": -0.006}, "isotropic_a_MHz": {"HSE06": 4.27, "DD-PBE0": 4.01, "r²SCAN": 4.43, "PBEsol": 2.57, "PBEsol on the mesh": 2.7}, "axial_b_MHz": {"HSE06": -0.9, "DD-PBE0": -0.83, "r²SCAN": -0.72, "PBEsol": -0.49, "PBEsol on the mesh": -0.53}, "principal_values_in_HSE06_MHz": [5.5, 4.84, 2.47], "axis_of_b_in_HSE06": "-0.17 0.90 -0.41", "quadrupole_coupling_eQVzz/h_MHz": {"HSE06": 0.28, "DD-PBE0": 0.27, "r²SCAN": 0.25, "PBEsol": 0.24, "PBEsol on the mesh": 0.24}, "η_in_HSE06": 0.22}, {"nucleus": "⁶⁹Ga", "count": 1, "place_Å": "-2.42 1.39 -0.01", "from_the_nearest_atom_with_the_most_spin_Å": 1.95, "neighbours": "4 N at 1.94 to 1.96 Å", "spin_on_each_atom": {"HSE06": -0.005, "DD-PBE0": -0.005, "r²SCAN": -0.006, "PBEsol": -0.001, "PBEsol on the mesh": -0.001}, "spin_in_its_sphere_in_HSE06": {"s": -0.006, "p": -0.01, "d": 0.009}, "isotropic_a_MHz": {"HSE06": -99.6, "DD-PBE0": -93.3, "r²SCAN": -94.6, "PBEsol": -67.2, "PBEsol on the mesh": -71.0}, "axial_b_MHz": {"HSE06": -0.95, "DD-PBE0": -1.08, "r²SCAN": -1.25, "PBEsol": -1.58, "PBEsol on the mesh": -1.68}, "principal_values_in_HSE06_MHz": [-102, -99.4, -97.9], "quadrupole_coupling_eQVzz/h_MHz": {"HSE06": -7.91, "DD-PBE0": -7.98, "r²SCAN": -8.08, "PBEsol": -8.9, "PBEsol on the mesh": -8.59}, "η_in_HSE06": 0.82}, {"nucleus": "⁶⁹Ga", "count": 1, "place_Å": "-0.82 0.46 -2.64", "from_the_nearest_atom_with_the_most_spin_Å": 1.96, "neighbours": "4 N at 1.93 to 1.96 Å", "spin_on_each_atom": {"HSE06": -0.004, "DD-PBE0": -0.003, "r²SCAN": -0.004, "PBEsol": 0.0, "PBEsol on the mesh": 0.0}, "spin_in_its_sphere_in_HSE06": {"s": -0.005, "p": -0.01, "d": 0.009}, "isotropic_a_MHz": {"HSE06": -92.1, "DD-PBE0": -86.6, "r²SCAN": -88.8, "PBEsol": -63.1, "PBEsol on the mesh": -65.9}, "axial_b_MHz": {"HSE06": 2.46, "DD-PBE0": 2.45, "r²SCAN": 2.38, "PBEsol": 2.47, "PBEsol on the mesh": 2.54}, "principal_values_in_HSE06_MHz": [-96.2, -93.0, -87.2], "axis_of_b_in_HSE06": "0.73 0.44 -0.52", "quadrupole_coupling_eQVzz/h_MHz": {"HSE06": 8.29, "DD-PBE0": 7.84, "r²SCAN": 7.11, "PBEsol": 6.8, "PBEsol on the mesh": 6.85}, "η_in_HSE06": 0.7}, {"nucleus": "¹⁴N", "count": 1, "role": "the one with the most spin in HSE06", "place_Å": "-1.03 0.22 -0.70", "neighbours": "1 Be at 1.79 Å, 2 Ga at 1.95 to 1.96 Å and 1 Cd at 2.30 Å", "spin_on_each_atom": {"HSE06": 0.659, "DD-PBE0": 0.617, "r²SCAN": 0.568, "PBEsol": 0.411, "PBEsol on the mesh": 0.443}, "spin_in_its_sphere_in_HSE06": {"s": 0.016, "p": 0.434}, "isotropic_a_MHz": {"HSE06": 22.5, "DD-PBE0": 20.0, "r²SCAN": 38.4, "PBEsol": 12.8, "PBEsol on the mesh": 13.5}, "core's_part_of_a_in_HSE06_MHz": -31.6, "axial_b_MHz": {"HSE06": 30.9, "DD-PBE0": 29.2, "r²SCAN": 27.4, "PBEsol": 19.2, "PBEsol on the mesh": 20.6}, "principal_values_in_HSE06_MHz": [84.4, -8.66, -8.24], "axis_of_b_in_HSE06": "0.80 0.53 0.28", "quadrupole_coupling_eQVzz/h_MHz": {"HSE06": 4.73, "DD-PBE0": 4.43, "r²SCAN": 3.96, "PBEsol": 2.79, "PBEsol on the mesh": 3.04}, "η_in_HSE06": 0.27}, {"nucleus": "¹⁴N", "count": 1, "place_Å": "-2.31 -2.21 -0.63", "from_the_nearest_atom_with_the_most_spin_Å": 2.75, "neighbours": "1 Be at 1.82 Å and 3 Ga at 1.94 Å", "spin_on_each_atom": {"HSE06": 0.083, "DD-PBE0": 0.088, "r²SCAN": 0.092, "PBEsol": 0.094, "PBEsol on the mesh": 0.094}, "spin_in_its_sphere_in_HSE06": {"s": 0.005, "p": 0.059}, "isotropic_a_MHz": {"HSE06": 12.7, "DD-PBE0": 12.3, "r²SCAN": 14.2, "PBEsol": 10.1, "PBEsol on the mesh": 10.7}, "core's_part_of_a_in_HSE06_MHz": -4.23, "axial_b_MHz": {"HSE06": 4.37, "DD-PBE0": 4.65, "r²SCAN": 4.81, "PBEsol": 4.7, "PBEsol on the mesh": 4.69}, "principal_values_in_HSE06_MHz": [21.5, 8.4, 8.35], "axis_of_b_in_HSE06": "0.54 0.84 0.02", "quadrupole_coupling_eQVzz/h_MHz": {"HSE06": -0.67, "DD-PBE0": -0.65, "r²SCAN": -0.65, "PBEsol": -0.55, "PBEsol on the mesh": -0.58}, "η_in_HSE06": 0.5}, {"nucleus": "⁶⁹Ga", "count": 1, "place_Å": "-3.94 -1.34 -0.03", "from_the_nearest_atom_with_the_most_spin_Å": 3.37, "neighbours": "4 N at 1.94 to 1.96 Å", "spin_on_each_atom": {"HSE06": -0.002, "DD-PBE0": -0.002, "r²SCAN": -0.002, "PBEsol": -0.001, "PBEsol on the mesh": -0.001}, "spin_in_its_sphere_in_HSE06": {"s": -0.001, "p": -0.002, "d": 0.001}, "isotropic_a_MHz": {"HSE06": -16.0, "DD-PBE0": -16.9, "r²SCAN": -21.1, "PBEsol": -20.1, "PBEsol on the mesh": -20.0}, "axial_b_MHz": {"HSE06": 0.52, "DD-PBE0": 0.51, "r²SCAN": 0.58, "PBEsol": 0.57, "PBEsol on the mesh": 0.53}, "principal_values_in_HSE06_MHz": [-16.7, -16.3, -15.0], "axis_of_b_in_HSE06": "0.79 0.58 -0.20", "quadrupole_coupling_eQVzz/h_MHz": {"HSE06": -9.75, "DD-PBE0": -9.57, "r²SCAN": -9.47, "PBEsol": -9.27, "PBEsol on the mesh": -9.17}, "η_in_HSE06": 0.4}, {"nucleus": "⁶⁹Ga", "count": 1, "caution": "Some of these results are doubtful; see the notes after them.", "place_Å": "-2.37 -4.06 -0.02", "from_the_nearest_atom_with_the_most_spin_Å": 4.53, "neighbours": "4 N at 1.94 to 1.96 Å", "spin_on_each_atom": {"HSE06": 0.007, "DD-PBE0": 0.007, "r²SCAN": 0.007, "PBEsol": 0.007, "PBEsol on the mesh": 0.008}, "spin_in_its_sphere_in_HSE06": {"s": 0.001, "p": 0.007, "d": 0.002}, "isotropic_a_MHz": {"HSE06": 4.69, "DD-PBE0": 3.32, "r²SCAN": 0.81, "PBEsol": 2.72, "PBEsol on the mesh": 9.08}, "axial_b_MHz": {"HSE06": 5.13, "DD-PBE0": 5.44, "r²SCAN": 5.46, "PBEsol": 5.12, "PBEsol on the mesh": 5.29}, "principal_values_in_HSE06_MHz": [15.0, -0.5, -0.38], "axis_of_b_in_HSE06": "-0.06 0.94 -0.35", "quadrupole_coupling_eQVzz/h_MHz": {"HSE06": -5.7, "DD-PBE0": -5.46, "r²SCAN": -5.57, "PBEsol": -5.92, "PBEsol on the mesh": -5.7}, "η_in_HSE06": 0.92, "notes_on_the_results": {"caution": ["Between the one k-point and the mesh, PBEsol differs by over a third in this shell's largest hyperfine coupling, so every method is rough there."]}}], "agreement_between_methods": {"about": "Each is against HSE06. The overlap is 1 − Σ|s − s′|/Σ(|s| + |s′|) over all atoms, and is 1 where their spins are the same. The counts and the mean are over the shells above that have a principal value of 5 MHz or more in HSE06, and the mean is of the changes' sizes, in the principal value whose axis lies nearest to that of HSE06's largest.", "DD-PBE0": {"overlap_of_the_atoms'_spins": 0.96, "shells_with_the_same_sign_of_a": "8 of 8", "same_strongest_shell": true, "mean_change_in_the_largest_principal_value_percent": 5}, "r²SCAN": {"overlap_of_the_atoms'_spins": 0.91, "shells_with_the_same_sign_of_a": "8 of 8", "same_strongest_shell": true, "mean_change_in_the_largest_principal_value_percent": 11}, "PBEsol": {"overlap_of_the_atoms'_spins": 0.76, "shells_with_the_same_sign_of_a": "8 of 8", "same_strongest_shell": true, "mean_change_in_the_largest_principal_value_percent": 28}}, "host_crystal": {"space_group": "P6_3mc", "primitive_cell_Å": ["3.1839 0.0000 0.0000", "-1.5920 2.7574 0.0000", "0.0000 0.0000 5.1846"], "supercell_matrix": [[3, -1, 1], [-2, -3, 2], [1, -2, -2]], "nearest_image_Å": 12.6}, "run_times": ["a rough start in PBEsol or PBEsol+U, an HSE06 relaxation, and the couplings in HSE06 and then in the three other methods, and in PBEsol on a mesh, in VASP (156 atoms): 16,740 s on 32 vCPUs (Intel Xeon)."]}